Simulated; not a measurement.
{"formula": "BiGaV2S6", "space_group": "P2_1/m", "property": "orbital make-up of the electronic states", "method": {"name": "r²SCAN+rVV10, with Löwdin's projections of the states", "program": "our DFT code", "known_error": "In our tests on 61 crystals, our DFT code and VASP agreed within 0.05 eV on a centre and 1 point on a share nine times in ten, but another choice of orbitals often changes a share by 10 to 60% of itself, and typically moves a centre by 0.1 eV, or by 0.3 for an early metal's d and 0.7 for a metal's p."}, "notes": ["Our DFT code projects the states on free atoms' orbitals, made orthogonal by Löwdin's method, and our own script averages over energy, so counts and shares are approximate.", "A shell's centre is the mean energy of the middle 80% of its filled states, over all its element's atoms, and its marks are the means around their 10% and 90% points. Its count includes its share of the bonds, so a formally empty shell has one too.", "Energies are from the valence-band top, and states are counted down to −17 eV. A shell may have gaps between its marks, so its centre is a mean and needn't be a level. Weight in a distant band can pull a mark far out, and the centre too.", "The shares of the highest filled and the lowest empty state are means over any states that are degenerate with them. Those within 0.3 eV can differ, since a flatter band nearby can outweigh that state.", "The rest of the states lies in shells that aren't named, such as most elements' outer s, or in no orbital, as between the atoms. Most metals' empty p shells aren't projected on, so their neighbours' counts and shares take in part of that weight.", "These states are calculated without spin–orbit coupling, which would split Bi 6p.", "The remaining notes are on the crystal's structure and ground state.", "Without spin–orbit coupling, the gap in r²SCAN+rVV10 of a compound of Pb, Bi or Po can be far wider than the real one, as it is in PbTe and Bi₂Te₃.", "r²SCAN+rVV10 can choose the wrong magnetic order, or give one to a crystal that really has none."], "caution": "The crystal's structure or ground state is in some doubt; see the notes after the results.", "values": {"filled_shells": {"Bi 6s": {"electrons_per_atom": 1.9, "centre_eV": -10.77, "lower_mark_eV": -14.7, "upper_mark_eV": -4.3}, "Bi 6p": {"electrons_per_atom": 2.2, "centre_eV": null, "lower_mark_eV": null, "upper_mark_eV": -2.0}, "Ga 4s": {"electrons_per_atom": 1.0, "centre_eV": -8.29, "lower_mark_eV": -14.2, "upper_mark_eV": -4.2}, "Ga 4p": {"electrons_per_atom": 1.7, "centre_eV": null, "lower_mark_eV": null, "upper_mark_eV": -2.6}, "V 3d": {"electrons_per_atom": 3.6, "centre_eV": -1.99, "lower_mark_eV": -5.5, "upper_mark_eV": -0.4}, "S 3p": {"electrons_per_atom": 4.6, "centre_eV": -3.28, "lower_mark_eV": -5.6, "upper_mark_eV": -1.5}}, "shares_within_0.3_eV_of_the_valence_band_top_percent": {"V 3d": 77, "S 3p": 19, "Bi 6p": 1, "Bi 6s": 1, "the rest": 2}, "shares_within_0.3_eV_of_the_conduction_band_bottom_percent": {"V 3d": 81, "S 3p": 13, "Bi 6p": 2, "Ga 4p": 1, "the rest": 2}, "shares_of_the_highest_filled_state_percent": {"V 3d": 66, "S 3p": 27, "Bi 6s": 1, "Ga 4s": 1, "the rest": 3}, "shares_of_the_lowest_empty_state_percent": {"V 3d": 95, "S 3p": 2, "Bi 6p": 1, "the rest": 2}}, "structure": {"cell": {"a": 10.859, "b": 3.637, "c": 11.417, "beta": 114.87}, "sites": [["Bi", "2e", 0.0773, 0.25, 0.3565], ["Ga", "2e", 0.658, 0.25, 0.895], ["V", "2e", 0.2509, 0.25, 0.7668], ["V", "2e", 0.4633, 0.25, 0.3785], ["S", "2e", 0.0495, 0.25, 0.8152], ["S", "2e", 0.25, 0.25, 0.1589], ["S", "2e", 0.4513, 0.25, 0.7155], ["S", "2e", 0.6539, 0.25, 0.5696], ["S", "2e", 0.6451, 0.25, 0.0859], ["S", "2e", 0.8537, 0.25, 0.3943]], "relaxed_in": "r²SCAN+rVV10", "starting_structure": "a calculated one from the Open Quantum Materials Database"}, "ground_state": {"method": "r²SCAN+rVV10", "program": "our DFT code", "energy_above_hull_meV_per_atom": 38, "magnetic_order": "antiferromagnetic"}, "notes_on_the_results": {"notes": ["Part of Bi 6p lies far down, among the s bands, which pull its lower mark down to −13.2 eV, and can pull its centre too, which comes out at −5.15 eV, so neither is given as a value.", "Part of Ga 4p lies far down, among the s bands, which pull its lower mark down to −13.6 eV, and can pull its centre too, which comes out at −7.22 eV, so neither is given as a value.", "The remaining notes are on the crystal's structure and ground state.", "The ground state's band edges weren't searched for again with spin–orbit coupling, so its gap with that may be too wide."]}, "run_times": {"this_property": ["Our DFT code, r²SCAN+rVV10 single point with density of states (40 atoms, 72 k-points, 225-point k-mesh for the density of states, spin-polarised): 3.7 min on 16 vCPUs (AMD EPYC)."]}}